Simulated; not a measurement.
{"formula": "Rb2NaInAs2", "space_group": "Ibam", "property": "electric field gradients and quadrupole couplings", "method": {"name": "r²SCAN+rVV10", "program": "dft", "known_error": "In our tests on 74 crystals, 83 quadrupole couplings of various elements lay typically 10% from the measured ones, and within 25% four times in five, though small ones can be far off."}, "notes": ["The gradients are for atoms at rest. Vzz is the tensor's principal value of largest size. A coupling is the size of eQVzz/h, for the isotope's tabulated quadrupole moment Q (Stone, IAEA, INDC(NDS)-0833, 2021).", "Spin–orbit coupling is left out, which can move the gradients at and beside In. In our tests it moved some heavy elements' by next to nothing, and Bi's in Bi₂Se₃ by over half."], "caution": "The crystal's structure or ground state is in some doubt; see the notes after the results.", "values": {"sites": {"Rb": {"Vzz_1e21_V_per_m2": -2.42, "asymmetry": 0.08, "isotope": "87Rb", "quadrupole_coupling_size_MHz": 7.81, "highest_NQR_line_MHz": 3.91}, "Na": {"Vzz_1e21_V_per_m2": 0.85, "asymmetry": 0.13, "isotope": "23Na", "quadrupole_coupling_size_MHz": 2.14, "highest_NQR_line_MHz": 1.07}, "In": {"Vzz_1e21_V_per_m2": 1.08, "asymmetry": 0.63, "isotope": "115In", "quadrupole_coupling_size_MHz": 20.1, "highest_NQR_line_MHz": 3.23}, "As": {"Vzz_1e21_V_per_m2": -14.4, "asymmetry": 0.06, "Vzz_axis": "at 87° to its shortest bond (to In)", "isotope": "75As", "quadrupole_coupling_size_MHz": 108, "highest_NQR_line_MHz": 54.1}}}, "structure": {"cell": {"a": 6.847, "b": 15.726, "c": 6.816}, "sites": [["Rb", "8j", 0.2345, 0.1748, 0], ["Na", "4a", 0, 0, 0.25], ["In", "4b", 0.5, 0, 0.25], ["As", "8j", 0.2178, 0.4034, 0]], "relaxed_in": "r²SCAN+rVV10", "starting_structure": "a calculated one, made by putting other elements into a structure from the Materials Project or the Crystallography Open Database and relaxing it with the learned potential PET-OMat"}, "ground_state": {"method": "r²SCAN+rVV10", "program": "dft", "energy_above_hull_meV_per_atom": 0, "magnetic_order": "none"}, "notes_on_the_results": {"notes": ["Among the atoms of As, Vzz lies along 2 different directions.", "By Löwdin's projections, As's p orbital along the axis of Vzz holds 1.66 electrons, and the two across it 1.34 each on average. These counts move charge from anions to cations, so they compare only between sites with like neighbours, and to about 0.03 electron. In our tests such counts followed large changes of a gradient, but not always those of about 10%.", "The remaining notes are on the crystal's structure and ground state.", "At its size, the gap in r²SCAN+rVV10 is typically 20 to 40% too narrow, by our tests, and can be under half the real one."]}, "run_times": {"this_property": ["r²SCAN+rVV10 single point with electric field gradients (12 atoms, 120 k-points): 42 s on 4 vCPUs (Intel Xeon).", "r²SCAN+rVV10 single point (12 atoms, 120 k-points): 34 s on 4 vCPUs (AMD EPYC).", "Together these used 5.1 vCPU-minutes."]}}